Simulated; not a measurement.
{"formula": "Mg4GaSn4", "space_group": "I4/mmm", "property": "Mössbauer parameters", "of": {"nucleus": "119Sn"}, "method": {"name": "r²SCAN", "program": "dft", "known_error": "In our tests its isomer shifts missed 27 measured ones by 0.12 mm/s on average, and its splittings were typically a quarter off, and too large for tin(II)."}, "notes": ["The parameters are for atoms at rest. Velocities are for the γ ray of 23.87 keV. The splitting has the sign of eQVzz, for the excited level's tabulated quadrupole moment Q of −132 mb (Stone, IAEA, INDC(NDS)-0833, 2021).", "The isomer shift is against CaSnO₃ or SnO₂, from the density at the nucleus by a straight line that is fitted to the measured shifts of 27 sites. How well it ranks similar crystals hasn't been tested.", "Spin–orbit coupling is left out, which can move the gradients at and beside Sn. In our tests it moved some heavy elements' by next to nothing, and Bi's in Bi₂Se₃ by over half.", "The remaining notes are on the crystal's structure and ground state.", "r²SCAN puts grey tin, the reference for Sn, about 0.1 eV per atom too far below white tin, the metal (against the real difference in Mehl et al., arXiv:2010.07168). So a metal's formation energy can be about 0.1 eV too high for each Sn atom, as our fit to measured intermetallics also finds, with a wide scatter. That changes its energy above the hull only where elemental Sn is a competing phase."], "structure": {"cell": {"a": 9.721, "c": 4.398}, "sites": [["Mg", "8h", 0.3372, 0.3372, 0], ["Ga", "2a", 0, 0, 0], ["Sn", "8i", 0.3137, 0, 0]], "relaxed_in": "r²SCAN", "starting_structure": "a calculated one from the Alexandria database"}, "values": {"sites": {"Sn": {"isomer_shift_mm_per_s": 2.59, "quadrupole_splitting_mm_per_s": -0.62, "Vzz_1e21_V_per_m2": 7.02, "asymmetry": 0.59, "Vzz_axis": "at right angles to c (towards a neighbouring Ga)"}}}, "ground_state": {"method": "r²SCAN", "program": "dft", "energy_above_hull_meV_per_atom": 172, "magnetic_order": "none"}, "notes_on_the_results": {"notes": ["At Sn, a coarser mesh of k-points changes the quadrupole splitting by 0.03 mm/s.", "By Löwdin's projections, Sn's valence shell holds 1.73 s and 3.02 p electrons, of which the p orbital along the axis of Vzz holds 0.85 electrons, and the two across it 1.09 each on average. These counts move charge from anions to cations, so they compare only between sites with like neighbours, and to about 0.03 electron. In our tests such counts followed large changes of a gradient, but not always those of about 10%. In a few test crystals an s electron was worth about +3.6 mm/s of shift, and a p electron −0.4.", "The remaining notes are on the crystal's structure and ground state.", "The crystal's relaxation began in space group I4/m with 9 atoms in the primitive cell, and ended within 0.03 Å of the higher symmetry of space group I4/mmm."]}, "run_times": {"this_property": ["r²SCAN single point with electric field gradients, 2 runs (9 atoms): 11 s (1,029 k-points) and 14 s (2,187 k-points) on 16 vCPUs (AMD EPYC).", "r²SCAN single point (9 atoms, 648 k-points): 10 s on 16 vCPUs (AMD EPYC).", "Together these used 9.3 vCPU-minutes."]}}